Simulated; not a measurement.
{"material": "amorphous Sn₃₉Hf₂₁In₂₀Mg₂₀ oxide", "family": "amorphous oxide semiconductors", "design": {"base": "Sn", "second": "Mg", "second_percent": 20, "third": "In", "third_percent": 20, "fourth": "Hf", "fourth_percent": 21}, "nominal_atomic_percent": {"Hf": 7.78, "In": 7.41, "Mg": 7.41, "O": 62.96, "Sn": 14.44}, "method": "One cell of this glass, which learned potentials quenched from the melt and DFT then relaxed. One cell's values scatter about the glass's. Springs kept the hot anions from pairing. So fast a quench leaves more disorder than a real glass has, and the composition may really crystallise or unmix. VASP then calculated the cells in r²SCAN+rVV10 at one k-point, without spin. A cell counts as relaxed if no force is over 0.15 eV/Å. A learned potential proposes how the ions follow a strain or a field, and directions in which it slides are pinned. That can leave one cell's modulus a fifth too high. The moduli are Voigt's averages, an upper bound. Neighbours are counted within 1.32 times the cation's usual distance to its three nearest anions, and their means are over the cations. The mean bond length averages each kind of bond's median. The formation energy is from the elements' crystals and molecules, whose runs had their own cutoff and k-meshes, with no correction. The electrons' responses are plain r²SCAN's. The spectrum is of independent electrons on a finer mesh, with the empty bands raised by HSE06's shift. Tauc's line is fitted where α is 30,000 to 200,000 per cm, and no gap is given where it ends well below the cells' lowest transitions. The index is at 633 nm, from ε∞ in a finite field, with that spectrum's dispersion.", "check_against_measurements": {"summary": "Against measurements on dense films and bulk glasses of oxides and oxynitrides, this method's mean error, and its root-mean-square error in a change, were: density 1% low and 5% (45 cases); Young's modulus 18% low and 21% (29 cases); index 1% high and 3% (34 cases); dielectric constant κ 3% low and 37% (76 cases); Tauc gap 13% low and 23% (31 cases, and 1 with no value). Over amorphous materials of all sorts, they were 1% high and 2% for 50 bond lengths, and 1% high and 13% for 53 coordination numbers. No formation energy or thermal conductivity was compared.", "properties": {"density": {"bar": "met", "least_change_taken_as_resolved": "12%"}, "Young's modulus": {"bar": "missed, with an error in a change of 21% (23% among films), against a bar of 11% and 64% for predicting no change", "least_change_taken_as_resolved": "26%"}, "refractive index": {"bar": "missed, with an error in a change of 4.1% among films, against a bar of 3.5% and 19% for predicting no change", "least_change_taken_as_resolved": "7%"}, "dielectric constant κ": {"bar": "missed, with an error in a change of 37% (45% among films), against a bar of 15% and 90% for predicting no change", "least_change_taken_as_resolved": "57%"}, "mean bond length": {"bar": "missed, with an error in a change of 2.7% among films, against a bar of 2% and 22% for predicting no change", "least_change_taken_as_resolved": "4%"}, "mean coordination number": {"bar": "missed, with an error in a change of 13% (15% among films), against a bar of 10% and 69% for predicting no change", "least_change_taken_as_resolved": "17%"}}}, "atoms_in_the_cell": {"Hf": 8, "In": 6, "Mg": 8, "O": 63, "Sn": 15}, "density_g_per_cm3": 6.71, "youngs_modulus_gpa": 127.755, "mean_coordination": 5.568, "mean_bond_length_angstrom": 2.071, "formation_energy_ev_per_atom": -2.405, "static_dielectric_constant": 13.583, "refractive_index": 1.998, "bulk_modulus_gpa": 92.019, "shear_modulus_gpa": 50.352, "electronic_dielectric_constant": 3.849, "hse06_gap_between_levels_at_gamma_ev": 3.296, "failures": [], "structure_from_the_learned_potential": {"cubic_cell_side_angstrom": 10.817, "positions_angstrom": {"Hf": [[4.396, 7.972, 8.675], [7.471, 9.011, 6.39], [8.072, 3.904, 5.045], [4.083, 10.303, 0.891], [0.522, 7.47, 2.754], [8.93, 9.721, 1.443], [3.634, 7.092, 2.883], [10.734, 4.27, 3.163]], "In": [[1.776, 10.444, 7.871], [1.398, 8.804, 10.803], [5.278, 4.474, 8.082], [8.225, 2.251, 1.416], [9.721, 5.908, 0.461], [2.343, 7.528, 5.99]], "Mg": [[2.869, 4.419, 4.062], [0.066, 1.299, 10.148], [9.152, 1.469, 6.902], [8.355, 7.224, 3.755], [7.829, 0.968, 4.217], [7.291, 6.55, 9.02], [4.596, 10.811, 7.624], [2.274, 1.761, 5.232]], "O": [[10.151, 5.281, 9.235], [4.282, 0.554, 5.765], [6.112, 4.251, 6.035], [2.042, 10.496, 1.195], [4.243, 3.481, 9.603], [7.861, 6.58, 0.092], [0.414, 10.285, 9.494], [1.201, 3.561, 4.801], [9.839, 5.008, 4.862], [2.185, 7.739, 1.65], [3.293, 0.679, 8.925], [6.707, 10.488, 5.144], [6.37, 2.516, 3.849], [1.375, 0.32, 4.251], [7.453, 2.113, 5.996], [5.888, 1.337, 8.329], [0.59, 5.046, 1.374], [3.818, 6.014, 4.881], [9.27, 3.639, 6.85], [3.815, 2.719, 4.331], [4.632, 0.283, 2.829], [1.755, 5.984, 3.49], [3.085, 6.652, 7.909], [10.457, 9.625, 2.875], [3.293, 9.154, 7.175], [1.531, 4.094, 7.846], [4.795, 8.608, 1.799], [3.409, 9.002, 10.111], [0.195, 9.452, 6.928], [0.544, 7.744, 9.198], [3.504, 4.107, 2.119], [5.57, 7.186, 10.073], [3.524, 8.572, 4.254], [5.374, 6.204, 2.476], [1.552, 2.573, 10.185], [9.732, 6.22, 2.716], [4.029, 3.098, 7.002], [0.727, 6.314, 6.77], [5.938, 9.375, 8.038], [9.833, 1.935, 8.697], [9.004, 3.152, 3.31], [5.989, 8.134, 5.263], [7.211, 4.541, 8.875], [8.54, 9.618, 10.203], [0.892, 8.211, 4.609], [7.681, 8.338, 2.239], [1.557, 1.514, 7.028], [7.909, 0.387, 2.329], [8.465, 10.469, 7.622], [10.394, 8.088, 0.911], [5.707, 6.492, 7.515], [2.422, 5.502, 10.309], [7.615, 1.743, 10.153], [10.138, 0.749, 1.045], [7.373, 5.77, 4.531], [9.18, 3.749, 0.366], [6.207, 2.971, 1.18], [8.377, 7.816, 7.897], [1.061, 2.675, 2.263], [9.557, 0.692, 5.142], [3.975, 1.624, 0.81], [5.756, 10.724, 10.656], [8.9, 8.589, 5.082]], "Sn": [[10.582, 9.85, 4.968], [7.177, 10.764, 9.185], [6.314, 7.31, 1.126], [0.815, 0.676, 2.391], [9.849, 8.997, 8.585], [4.775, 2.463, 2.526], [8.921, 3.598, 9.172], [2.125, 3.932, 0.694], [0.234, 4.43, 6.344], [1.305, 5.93, 8.743], [4.936, 9.937, 4.428], [2.661, 2.531, 8.451], [5.406, 2.301, 5.687], [5.691, 6.174, 5.48], [5.518, 2.061, 10.299]]}}, "structure_relaxed_by_dft": {"cubic_cell_side_angstrom": 10.807, "positions_angstrom": {"Hf": [[4.401, 7.961, 8.656], [7.455, 8.994, 6.395], [8.057, 3.9, 5.041], [4.082, 10.299, 0.884], [0.518, 7.467, 2.747], [8.926, 9.711, 1.432], [3.633, 7.056, 2.866], [10.733, 4.268, 3.167]], "In": [[1.778, 10.421, 7.87], [1.407, 8.795, 10.795], [5.245, 4.504, 8.077], [8.212, 2.261, 1.42], [9.714, 5.893, 0.449], [2.353, 7.505, 5.963]], "Mg": [[2.857, 4.406, 4.082], [0.063, 1.296, 10.151], [9.166, 1.459, 6.888], [8.356, 7.214, 3.755], [7.818, 0.96, 4.211], [7.285, 6.548, 9.011], [4.588, 10.795, 7.616], [2.278, 1.749, 5.234]], "O": [[10.139, 5.276, 9.207], [4.255, 0.554, 5.759], [6.1, 4.252, 6.035], [2.05, 10.488, 1.203], [4.23, 3.487, 9.601], [7.859, 6.587, 0.088], [0.415, 10.276, 9.497], [1.198, 3.544, 4.812], [9.823, 5.0, 4.862], [2.187, 7.72, 1.645], [3.297, 0.677, 8.924], [6.683, 10.494, 5.164], [6.371, 2.52, 3.856], [1.379, 0.307, 4.255], [7.461, 2.116, 5.996], [5.873, 1.351, 8.295], [0.586, 5.031, 1.367], [3.811, 6.0, 4.864], [9.26, 3.628, 6.854], [3.818, 2.715, 4.332], [4.638, 0.278, 2.821], [1.727, 5.957, 3.498], [3.11, 6.609, 7.892], [10.442, 9.597, 2.875], [3.298, 9.134, 7.162], [1.515, 4.087, 7.845], [4.789, 8.597, 1.79], [3.413, 8.997, 10.092], [0.184, 9.449, 6.929], [0.553, 7.735, 9.187], [3.511, 4.141, 2.133], [5.568, 7.182, 10.064], [3.52, 8.542, 4.239], [5.402, 6.205, 2.495], [1.548, 2.568, 10.179], [9.726, 6.211, 2.717], [4.012, 3.107, 6.993], [0.737, 6.317, 6.756], [5.93, 9.368, 8.035], [9.806, 1.908, 8.7], [8.999, 3.144, 3.307], [5.981, 8.13, 5.245], [7.183, 4.541, 8.866], [8.531, 9.629, 10.187], [0.891, 8.196, 4.605], [7.677, 8.338, 2.243], [1.542, 1.501, 7.024], [7.893, 0.386, 2.321], [8.452, 10.462, 7.6], [10.379, 8.087, 0.9], [5.723, 6.516, 7.492], [2.423, 5.498, 10.3], [7.598, 1.764, 10.132], [10.133, 0.748, 1.061], [7.375, 5.768, 4.537], [9.159, 3.751, 0.353], [6.199, 2.977, 1.182], [8.372, 7.81, 7.895], [1.084, 2.675, 2.272], [9.549, 0.684, 5.12], [3.965, 1.636, 0.824], [5.748, 10.733, 10.632], [8.887, 8.581, 5.086]], "Sn": [[10.576, 9.831, 4.968], [7.175, 10.785, 9.161], [6.316, 7.31, 1.124], [0.822, 0.676, 2.398], [9.844, 8.989, 8.585], [4.776, 2.474, 2.534], [8.9, 3.59, 9.146], [2.136, 3.928, 0.696], [0.229, 4.434, 6.344], [1.311, 5.925, 8.728], [4.919, 9.924, 4.425], [2.65, 2.524, 8.44], [5.409, 2.289, 5.708], [5.683, 6.169, 5.457], [5.506, 2.072, 10.286]]}}, "run_times": ["melt and quench on the learned potential PET-MAD-S 1.6 (with VASP's single points, to correct its pressure), 6 runs (97 to 100 atoms): 2,759 to 5,559 s each on 16 vCPUs (AMD EPYC, Intel Xeon).", "r²SCAN+rVV10 relaxation in VASP, 6 runs (97 to 100 atoms): 665 to 3,391 s each on 16 vCPUs (AMD EPYC, Intel Xeon).", "r²SCAN response to a field in VASP, 4 runs (97 to 100 atoms): 941 to 1,748 s each on 16 vCPUs (AMD EPYC, Intel Xeon).", "r²SCAN+rVV10 force constants in VASP, 4 runs (97 to 100 atoms): 879 to 1,265 s each on 16 vCPUs (AMD EPYC, Intel Xeon).", "r²SCAN+rVV10 elastic constants in VASP, 6 runs (97 to 100 atoms): 1,313 to 1,767 s each on 16 vCPUs (AMD EPYC).", "HSE06 levels in VASP, 4 runs (97 to 100 atoms): 216 to 403 s each on 16 vCPUs (AMD EPYC).", "r²SCAN optical spectrum in VASP, 4 runs (97 to 100 atoms): 1,403 to 2,082 s each on 16 vCPUs (AMD EPYC, Intel Xeon)."]}